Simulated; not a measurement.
{"formula": "FeV3(PO4)6", "space_group": "R3", "property": "surface energy and band edges", "of": {"face": "(1 0 -1 4)", "terminations": ["half a plane of O, with O at 0.23 Å, O at 0.54 Å, O at 0.64 Å, half a plane of P at 0.92 Å, O at 1.69 Å and P2O at 2.08 Å beneath it as cut", "O, with O at 0.37 Å, 2 O at 0.76 Å, half a plane of P at 1.02 Å, O at 1.79 Å, half a plane of O at 1.98 Å and P2O at 2.23 Å beneath it as cut"]}, "method": {"name": "r²SCAN+U (U = 2.5 eV on Fe and 1 eV on V) on a slab, with HSE06 for the band edges that are marked so", "program": "dft"}, "notes": ["The cut isn't flat, but goes round some atoms.", "The cut breaks 5.0 V–O (1.84 to 1.91 Å) and 3.0 Fe–O (1.98 to 2.00 Å) bonds per nm², for the two new faces together.", "The slab's two sides differ, so its energy and stress are their means, and any pair of numbers is in the order of the terminations.", "With a U, the d or f electrons at a face may have several states, and no other was sought.", "The slab is bare and stoichiometric. A learned potential (PET-OMat) chose its cut and starting positions, from which r²SCAN+U relaxed it, with its middle held.", "The remaining notes are on the crystal's structure and ground state.", "In our tests on oxides, the gap in r²SCAN with a U missed measured ones by 0.5 eV on average, and was about as often too wide as too narrow.", "r²SCAN+U can choose the wrong magnetic order, or give one to a crystal that really has none."], "caution": "Some of these results are doubtful; see the notes after them.", "values": {"mean_surface_energy_J_per_m2": null, "ionisation_energy_eV": null, "electron_affinity_eV": null}, "structure": {"cell": {"a": 8.319, "c": 21.495}, "sites": [["Fe", "3a", 0, 0, 0.0007], ["V", "3a", 0, 0, 0.2222], ["V", "3a", 0, 0, 0.4995], ["V", "3a", 0, 0, 0.7186], ["P", "9b", 0.0499, 0.3868, 0.7762], ["P", "9b", 0.0594, 0.6726, 0.2771], ["O", "9b", -0.0186, 0.8115, 0.5503], ["O", "9b", 0.0638, 0.209, 0.7649], ["O", "9b", 0.07, 0.2199, 0.0554], ["O", "9b", 0.0043, 0.8246, 0.2707], ["O", "9b", 0.1419, 0.4927, 0.1194], ["O", "9b", 0.1828, 0.7419, 0.6169], ["O", "9b", 0.1561, 0.4745, 0.8365], ["O", "9b", 0.1937, 0.7334, 0.3327]], "relaxed_in": "r²SCAN+U (U = 2.5 eV on Fe and 1 eV on V)", "starting_structure": "a calculated one from the Materials Project", "slab": {"atoms": 170, "thickness_A": 21.5, "surface_cell": {"a": 8.32, "b": 11.98, "gamma": 90.0}}}, "ground_state": {"method": "r²SCAN+U", "program": "dft", "energy_above_hull_meV_per_atom": 38, "magnetic_order": "ferromagnetic", "kind_of_order_is_decided_in_this_method": false}, "notes_on_the_results": {"notes": ["The slab, or the cell that it's set against, may not have kept the crystal's state of spins and orbitals, since the slab has under a quarter of that cell's gap. So its figures are unreliable, and none is given as a value.", "The remaining notes are on the crystal's structure and ground state.", "The magnetic order is undecided, since the lowest states are too close to rank with confidence. The spins lie 8.3 Å or more apart and hardly couple, so they would be paramagnetic at all but the lowest temperatures.", "The gap depends on the order: in r²SCAN+U and on the same k-points, another state, with opposed spins and no net moment, has a gap that is 0.06 eV wider."], "on_the_method": {"known_error": "None applies, since it gives no value."}}, "run_times": {"this_property": ["The learned potential PET-OMat, first guess at the structure, which DFT may not use (34 atoms): 13 s on 4 vCPUs (AMD EPYC).", "The learned potential PET-OMat, screening and relaxations of candidate slabs, 7 runs: from 11 s (at most 96 atoms) to 15 min (at most 200 atoms, 11 faces) on 16 vCPUs, summing to 36 min.", "r²SCAN+U single point, 23 runs (spin-polarised): from 16 s (34 atoms, 36 k-points) to 46 min (102 atoms, 49 k-points, cell with vacuum) on 16 vCPUs, summing to 3.2 h.", "r²SCAN+U single point, 3 runs (170 atoms, 35 k-points, spin-polarised, cell with vacuum): 25 to 76 min each on 32 vCPUs (Intel Xeon), summing to 2.4 h.", "r²SCAN+U single point (34 atoms, 96 k-points, spin-polarised): 3.5 min on 4 vCPUs (AMD EPYC).", "r²SCAN+U relaxation in a fixed cell (68 atoms, 4 k-points, spin-polarised, cell with vacuum, 7 steps): 9 s on one H100 GPU.", "r²SCAN+U relaxation in a fixed cell, 6 runs (spin-polarised, cell with vacuum): from 5.7 min (102 atoms, 4 k-points, 9 steps) to 25 min (102 atoms, 20 k-points, 8 steps) on 16 vCPUs, summing to 63 min.", "r²SCAN+U relaxation in a fixed cell (170 atoms, 20 k-points, spin-polarised, cell with vacuum, 9 steps): 42 min on 32 vCPUs (Intel Xeon).", "r²SCAN+U single point with band energies, 2 runs (spin-polarised, cell with vacuum): 12 min (170 atoms, 12 k-points, bands at 17 k-points) and 37 min (102 atoms, 49 k-points, bands at 20 k-points) on 16 vCPUs.", "r²SCAN+U single point with band energies (34 atoms, 16 k-points, bands at 1 k-point, spin-polarised): 26 s on 4 vCPUs (Intel Xeon).", "r²SCAN+U single point with band energies (170 atoms, 35 k-points, bands at 17 k-points, spin-polarised, cell with vacuum): 37 min on 32 vCPUs (Intel Xeon).", "HSE06 single point with band energies (34 atoms, 16 k-points, bands at 4 k-points, spin-polarised): 2.5 min on 16 vCPUs (Intel Xeon).", "HSE06 single point, 3 runs (spin-polarised, cell with vacuum): from 5.4 min (68 atoms, 9 k-points) to 33 min (102 atoms, 6 k-points) on 16 vCPUs, summing to 46 min.", "Together these used 223 vCPU-hours and 9 s of an H100.", "These runs were for 4 cuts of its faces together."]}}